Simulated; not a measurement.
{"formula": "ZnNiFe4O8", "space_group": "R3m", "property": "lattice thermal conductivity", "of": {"temperature_K": 300}, "method": {"name": "the phonons' Boltzmann equation with three-phonon, four-phonon and isotope scattering but none by spins, and wave-like tunnelling between branches, on forces from r²SCAN+U", "program": "The DFT code, phono3py 4.13 and FourPhonon 1.3, with our own scripts for the force constants", "known_error": "In our test of r²SCAN near 300 K on 44 crystals that are bonded in three dimensions, it lay typically 13% above single crystals' measured values and 50% above polycrystals', and one in ten was off by a factor of 2. None of those was a metal or a magnet, or held hydrogen."}, "notes": ["The crystal is taken as perfectly ordered, and any mixing of its elements on one kind of site, as in a solid solution, would usually lower the conductivity, and greatly if their masses differ widely.", "The conductivity is a mean over directions, for the perfect lattice as it is at 0 K, whether or not that survives to this temperature.", "The force constants were fitted to the forces in 100 randomly displaced supercells, with Born charges found by perturbation theory with PBEsol+U, on the crystal as relaxed in that, with a U of 3.5 eV on Fe and 6.2 eV on Ni.", "The forces are those of the ferrimagnetic state that was calculated, at 0 K. Heat that the spins carry is left out, and so is their scattering of phonons. That scattering would lower the lattice's part, above all where the spins are disordered. In our test at 300 K, MnF₂, MnO and MnTe, and NiO and Fe₂O₃ with a U, came out at 0.7 to 1.4 times their measured conductivities, but Cr₂O₃ at 3.4 times.", "The strongest bonds set the cubic forces' share, which says little of a loosely held atom.", "The carriers' medians are weighted by the heat that each mode carries, and that of the free path needn't be the product of the other two. These medians follow whichever modes still carry the heat, so more scattering can raise them.", "Branches are counted from the lowest at each wavevector.", "The phonons' mesh has 729 wavevectors, and a listed mode's share of the heat is that of all its equivalent wavevectors together. The modes nearest Γ also stand for the longer waves that the mesh misses, so their shares, and those of the lowest frequencies, depend on the mesh.", "Tunnelling between branches is in the conductivity, and is left out of the shares of the heat and of the medians.", "An element's sites are numbered in the order in which the structure lists them.", "The heat capacity and the diffusivity too are the vibrations' alone.", "Wavevectors q are in the reciprocal axes of the conventional cell.", "The remaining notes are on the crystal's structure and ground state.", "In our tests on oxides, the gap in r²SCAN with a U missed measured ones by 0.5 eV on average, and was about as often too wide as too narrow.", "r²SCAN+U can choose the wrong magnetic order, or give one to a crystal that really has none.", "With a U, an order of the d orbitals can distort a crystal far more than it really does."], "caution": "Some of these results are doubtful; see the notes after them.", "structure": {"cell": {"a": 5.955, "c": 14.742}, "sites": [["Zn", "3a", 0, 0, 0], ["Ni", "3a", 0, 0, 0.2526], ["Fe", "3a", 0, 0, 0.6242], ["Fe", "9b", 0.167, 0.833, 0.4586], ["O", "3a", 0, 0, 0.3871], ["O", "3a", 0, 0, 0.8654], ["O", "9b", 0.1532, 0.8468, 0.7109], ["O", "9b", 0.1782, 0.8218, 0.2043]], "relaxed_in": "r²SCAN+U (U = 2.4 eV on Ni and 2.5 eV on Fe)", "starting_structure": "a calculated one from the Materials Project"}, "values": {"conductivity_W_per_m_K": 5.7, "conductivity_by_axis_W_per_m_K": {"a": 6.5, "b": 6.5, "c": 4.1}, "isotopically_pure_conductivity_W_per_m_K": 5.7, "conductivity_in_100_nm_grains_W_per_m_K": 4.0, "conductivity_by_axis_within_one_100_nm_grain_W_per_m_K": {"a": 4.3, "b": 4.3, "c": 3.3}, "frequency_below_which_heat_is_carried_in_100_nm_grains_cm-1": {"50%": 95, "90%": 284}, "percent_of_heat_by_the_lowest_three_branches_in_100_nm_grains": 61, "lattice_thermal_diffusivity_mm2_per_s": 1.9, "isochoric_heat_capacity_MJ_per_m3_K": 3.0, "heat_carriers": {"median_free_path_nm": 30, "median_speed_km_per_s": 3.5, "median_lifetime_ps": 6.3, "percent_of_heat_capacity_that_carries_half_the_heat": 0.54}, "frequency_below_which_heat_is_carried_cm-1": {"50%": 70, "90%": 244}, "percent_of_heat_by_frequency_cm-1": {"0 to 50": 18, "50 to 100": 49, "100 to 150": 11, "150 to 200": 4, "200 to 250": 9, "250 to 300": 4, "300 to 350": 1, "over 350": 4}, "percent_of_heat_by_branch": {"1": 12, "2": 27, "3": 34, "4": 1, "5": 2, "6": 2, "7 to 42": 21}, "modes_that_carry_the_most_heat": [{"branch": 3, "at": "q = (1/9, 0, 0)", "equivalent_wavevectors": 6, "frequency_cm-1": 54, "speed_km_per_s": 7.3, "lifetime_ps": 43, "percent_of_heat": 17.0}, {"branch": 2, "at": "q = (1/9, 0, 0)", "equivalent_wavevectors": 6, "frequency_cm-1": 27, "speed_km_per_s": 3.8, "lifetime_ps": 55, "percent_of_heat": 5.8}, {"branch": 3, "at": "q = (1/9, 1/9, 0)", "equivalent_wavevectors": 6, "frequency_cm-1": 90, "speed_km_per_s": 6.6, "lifetime_ps": 12, "percent_of_heat": 3.0}, {"branch": 3, "at": "q = (0, 0, 1/3)", "equivalent_wavevectors": 2, "frequency_cm-1": 53, "speed_km_per_s": 7.0, "lifetime_ps": 17, "percent_of_heat": 2.4}, {"branch": 3, "at": "q = (0, 1/9, 1/3)", "equivalent_wavevectors": 6, "frequency_cm-1": 66, "speed_km_per_s": 6.2, "lifetime_ps": 9.1, "percent_of_heat": 2.4}, {"branch": 3, "at": "q = (2/9, 0, 0)", "equivalent_wavevectors": 6, "frequency_cm-1": 104, "speed_km_per_s": 6.5, "lifetime_ps": 9.3, "percent_of_heat": 2.1}, {"branch": 3, "at": "q = (1/9, 1/9, 1/3)", "equivalent_wavevectors": 12, "frequency_cm-1": 97, "speed_km_per_s": 6.1, "lifetime_ps": 5.0, "percent_of_heat": 2.1}, {"branch": 2, "at": "q = (1/9, 0, 1/3)", "equivalent_wavevectors": 6, "frequency_cm-1": 40, "speed_km_per_s": 3.9, "lifetime_ps": 19, "percent_of_heat": 2.0}], "heat_capacity_weighted_anharmonic_linewidth_percent_of_frequency": 2.8, "cubic_forces_at_classical_thermal_displacements_percent_of_harmonic": 18, "four_phonon_percent_of_heat_carrying_phonons_scattering": 6, "tunnelling_percent_of_conductivity": 9}, "ground_state": {"method": "r²SCAN+U", "program": "dft", "energy_above_hull_meV_per_atom": 61, "magnetic_order": "ferrimagnetic"}, "notes_on_the_results": {"notes": ["Those differ slightly, which adds to the error of any difference between the runs, and can by itself fail a check.", "The conductivity would be 6% higher without four-phonon scattering, and 1% lower in the relaxation-time approximation.", "Our own correction for the longest sound waves, which phono3py's mesh samples poorly, gives 14% of the conductivity.", "The grains' walls are taken to scatter every phonon. The conductivity in grains includes 0.51 W/(m K) of tunnelling, which was calculated again with the walls' scattering added to the modes' widths. The values by axis within one grain include tunnelling.", "Tunnelling isn't calculated again for the mean values without four-phonon scattering and with one isotope of each element, but is held at 0.51 W/(m K).", "By the fitted force constants, the lowest optical mode at Γ is 123 cm⁻¹, moving the atoms mostly perpendicular to c, with 92% of its kinetic energy on Fe (92% on Fe2); and the lowest mode of the waves that double the cell, at q = (0, 0, 3/2), is 59 cm⁻¹, moving the atoms mostly perpendicular to c, with 52% of its kinetic energy on Fe (51% on Fe2), 27% on O (10% on O4) and 18% on Ni. A mode can be low because its atoms are heavy, so these shares needn't show which atom is held most loosely.", "A separate calculation of its harmonic spectrum, by frozen waves, found no imaginary mode at its own wavevectors.", "The remaining notes are on the crystal's structure and ground state.", "The crystal's structure is within 0.1 Å of space group F-43m.", "The crystal's relaxation began in space group F-43m with 14 atoms in the primitive cell, and didn't keep that symmetry.", "Another structure of this formula, one from the Materials Project in space group R3m, lies 54 meV per atom below the crystal.", "In rougher runs, whose k-points may differ, another magnetic order lies only 1.6 meV per Ni or Fe atom above the one that is given, and has a gap in r²SCAN+U that is about 0.4 eV wider."]}, "run_times": {"this_property": ["Drawing of randomly displaced supercells: 2 s on 4 vCPUs (AMD EPYC).", "r²SCAN+U single point, 103 runs (spin-polarised): from 21 s (42 atoms, 12 k-points) to 7.5 min (70 atoms, 12 k-points) on 16 vCPUs, summing to 3.8 h.", "r²SCAN+U single point, with its SCF unconverged (70 atoms, 12 k-points, spin-polarised): 19 min on 16 vCPUs (Intel Xeon).", "r²SCAN+U single point (70 atoms, 12 k-points, spin-polarised): 25 min on 32 vCPUs (AMD EPYC).", "PBEsol+U single point, 5 runs (14 atoms, spin-polarised): from 5 s (50 k-points, light settings) to 35 s (400 k-points) on 4 vCPUs, summing to 69 s.", "PBEsol+U search for the lowest filling of the orbitals, 2 runs (14 atoms, 16 k-points, spin-polarised, light settings): 3 to 60 s each on 4 vCPUs.", "PBEsol+U relaxation, 2 runs (14 atoms, spin-polarised): 13 s (320 k-points, 2 steps) and 14 s (5×5×5 k-mesh, 6 steps) on 16 vCPUs (Intel Xeon).", "PBEsol+U single point with band energies (14 atoms, 320 k-points, bands at 102 k-points, spin-polarised): 14 s on 16 vCPUs (AMD EPYC).", "PBEsol+U single point with band energies (14 atoms, 320 k-points, bands at 3 k-points, spin-polarised): 17 s on 4 vCPUs (AMD EPYC).", "PBEsol+U DFPT permittivity and Born charges with their ground state (14 atoms, 100 k-points, 144-point k-mesh for the field's response in a reduced basis, spin-polarised): 2.8 min on 16 vCPUs (Intel Xeon).", "phono3py and FourPhonon, phonon Boltzmann transport with three-phonon scattering and randomly sampled four-phonon processes, after a fit of force constants to given forces (14 atoms, 729 three-phonon q-points): 4.7 min on 16 vCPUs (Intel Xeon).", "Together these used 81 vCPU-hours."]}}